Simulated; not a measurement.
{"formula": "Al2SiO5", "space_group": "Pnnm", "property": "point defect", "of": {"defect": "Mn on Al's site", "site": ["Al", "4e", 0, 0, 0.2418]}, "method": {"name": "r²SCAN supercell at one k-point, searched from several starting structures in PBEsol, corrected for its size, and set against HSE06's band edges", "program": "VASP 6.6.1, with our DFT code for the band edges and the permittivity, and pydefect 0.10.1 for the correction", "known_error": "Twenty-nine levels of Ti to Cu, nearly all in tetrahedral semiconductors, were 0.2 eV from measured ones on average, but both in gaps of over 3.5 eV were 0.8 too high; formation energies were 0.5 eV off for Schottky and Frenkel pairs, nearly all in halides, and a like calculation of neutral oxygen vacancies was 0.8 eV off."}, "notes": ["Where Mn has a partly filled d or f shell, its levels are less sure, since r²SCAN misplaces such a shell.", "The remaining notes are on the crystal's structure and ground state.", "The gap in r²SCAN is typically 20 to 30% too narrow, by our tests."], "caution": "Some of these results are doubtful; see the notes after them.", "structure": {"cell": {"a": 7.791, "b": 7.897, "c": 5.558}, "sites": [["Al", "4e", 0, 0, 0.2418], ["Al", "4g", 0.1297, 0.3612, 0], ["Si", "4g", 0.2462, 0.7484, 0], ["O", "4g", 0.0773, 0.1371, 0], ["O", "4g", 0.1029, 0.5999, 0], ["O", "4g", 0.4247, 0.6376, 0], ["O", "8h", 0.2298, 0.8666, 0.2396]], "relaxed_in": "r²SCAN", "starting_structure": "a measured one from the Crystallography Open Database"}, "values": {"host_band_gap_eV": 6.83, "stable_charges": [1, 0, -1], "transition_levels": [{"charges": "+1/0", "above_valence_band_eV": 2.09, "below_conduction_band_eV": 4.73}, {"charges": "0/-1", "above_valence_band_eV": 4.46, "below_conduction_band_eV": 2.36}], "formation_energy_with_fermi_level_at_valence_band_top_eV": {"+1": -1.99, "0": 0.1, "-1": 4.57}, "formation_energy_with_fermi_level_in_mid_gap_eV": 0.1, "growth_for_these_energies": {"favours_the_defect": "most", "chemical_potentials_from_elements_at_0_K_eV": {"Mn": -3.19, "Al": -6.16}, "in_equilibrium_with": ["solid MnAlSiO₅ from the Materials Project"]}, "unpaired_electrons": {"+1": 3, "0": 4, "-1": 5}, "capture_of_a_carrier": {"charge_before": -1, "captures": "hole", "zero_phonon_line_eV": 4.46, "relaxation_energy_eV": 1.5, "mean_phonon_energy_meV": 77, "huang_rhys_factor": 19.4, "classical_barrier_to_nonradiative_capture_eV": 1.47, "emission_peak_if_radiative_eV": 2.97, "emission_width_at_300_K_eV": 0.84}}, "ground_state": {"method": "r²SCAN", "program": "our DFT code", "energy_above_hull_meV_per_atom": 0, "magnetic_order": "none"}, "notes_on_the_results": {"notes": ["Charges from +4 to −2 were calculated, in a supercell of 64 atoms whose images lie 9.6 Å apart. There, at one mean-value k-point, away from Γ, VASP relaxed 40 defect structures with PBEsol, and then, with r²SCAN, the best at each charge that the defect held. A relaxation stops, often at its first step in the second functional, once it is predicted to gain under 4 meV more in the first or 8 meV in the second, and that gain is counted. One that runs out of steps may have up to 50 meV left. The size correction (after Kumagai and Oba) uses a static permittivity of 5.4 to 8.6 by axis. Of two sites it is on the one that is lowest at a charge of +4, by 0.07 eV in PBEsol. Its other charges were started only there, and on another site its levels may differ.", "Aligned by the mean electrostatic potential, HSE06's valence-band top lies 0.91 eV below r²SCAN's, and its conduction-band bottom 0.24 eV above r²SCAN's, whose gap is 5.68 eV with the supercell's settings. Unless it is said below, a deep level stays put while those edges move, so its depth changes by that edge's shift.", "At a charge of +1, with three unpaired electrons and 92% of the atoms' spin on one Mn, it has 6 O at 1.82 to 2.03 Å, where Al had 6 O at 1.83 to 2.08 Å. At a charge of 0, with four unpaired electrons and 96% of the atoms' spin on one Mn, it has 6 O at 1.88 to 2.21 Å, where Al had 6 O at 1.83 to 2.08 Å. At a charge of −1, with five unpaired electrons and 95% of the atoms' spin on one Mn, it has 6 O at 2.04 to 2.23 Å, where Al had 6 O at 1.83 to 2.08 Å.", "At a charge of −1 the defect can capture a hole from the valence-band top, which frees 4.46 eV. The atoms then move, by 1.5 amu^½ Å in mass-weighted distance, and give 1.50 eV to phonons, so the emission peaks at 2.97 eV. Of that relaxation, 0.49 eV is the correction for the cell's size, mostly for the ions' polarisation beyond it. The motion and its forces are only those within the cell. By the forces that set off that motion, the phonons' mean energy is 77 meV, and so the Huang–Rhys factor is 19. That makes the band 0.80 eV wide at half its height in the cold, and 0.84 eV at 300 K. The two states' parabolas cross 1.5 eV up, which is the classical barrier to capture without light. Any error in HSE06's gap passes into these energies. Stiff modes rule the phonons' mean energy, so the Huang–Rhys factor is a lower bound. This isn't the light of a transition within Mn's own d or f shells, which wasn't calculated. The hole is taken from its band's edge, though by this method it first traps itself in this crystal, by 1.17 eV, which would lower the zero-phonon line by as much. In our tests in GaN, this method's emission peaks were 0.15 to 0.9 eV too low.", "With the Fermi level at the valence-band top, the formation energy is 2.76 eV at a charge of +4 and 0.03 eV at +2. By these runs those charges are never stable, and in a larger cell the defect may not keep them.", "O₂ is taken as no richer than at 1000 K and 1 bar, and all else is at 0 K. With the Fermi level less than 1.99 eV above the valence-band top, or less than 2.26 eV below the conduction-band bottom, its energy is below zero, so it would form until it had pushed the Fermi level back.", "Only the nearest neighbours are listed, so longer bonds may be left out. HSE06 often makes so wide a gap too narrow, by a few tenths of an eV or, in the widest, by over 2 eV, so levels may lie further from one edge or both than is given, and one just inside the true gap may be missed. The edges' error also passes into the formation energies of charged states, and of those with a shallow or localised carrier.", "Another form of this crystal is 2 meV per atom lower, so this one may be unstable to a distortion that this supercell can't hold."]}, "run_times": {"this_property": ["Our DFT code, r²SCAN single point (32 atoms, 24 k-points): 11 s on 4 vCPUs (AMD EPYC).", "Our DFT code, HSE06 single point (32 atoms, 16 k-points): 43 s on 16 vCPUs (AMD EPYC).", "Our DFT code, r²SCAN single point with band energies (32 atoms, 54 k-points, bands at 4 k-points): 16 s on 4 vCPUs (AMD EPYC).", "Our DFT code, r²SCAN DFPT Γ-point phonons, permittivity and Born charges with their ground state (32 atoms, 24 k-points, further k-points of its own for the field's response): 50 s on 16 vCPUs (AMD EPYC).", "pydefect, finite-size charge corrections, 41 runs: 1 to 3 s each on 4 vCPUs, summing to 91 s.", "Its runs, timed or not, include those on the perfect crystal, and any on an element, but not those behind its hull of competing phases."]}}